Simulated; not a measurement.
{"material": "amorphous Zr₉₂La₈ oxynitride with 12% N", "nominal_atomic_percent": {"La": 2.81, "N": 7.79, "O": 57.11, "Zr": 32.29}, "how_its_cells_were_made": "The learned potential PET-MAD-S 1.6 cooled 6 melts of about 99 atoms (starting temperature 3700 to 4200 K) at 82 to 93 K/ps, with its pressure corrected to DFT's, to 45% of their starting temperature, and then to 300 K in a few ps. VASP, in r²SCAN+rVV10 without spin, then relaxed each glass's atoms and volume at 0 K. Springs kept the hot anions from pairing. So fast a quench leaves more disorder than a real glass has, and the composition may really crystallise or unmix.", "cell": "Number 1 of 6. One cell's values scatter about the glass's.", "atoms_in_the_cell": {"La": 3, "N": 7, "O": 56, "Zr": 31}, "structure": {"method": "A learned potential's quench, last relaxed in r²SCAN+rVV10 by our DFT code.", "cubic_cell_side_angstrom": 10.814, "positions_angstrom": {"La": [[7.64, 9.36, 4.32], [2.62, 5.72, 7.91], [7.72, 8.5, 0.62]], "N": [[1.55, 6.77, 6.07], [9.74, 2.02, 3.4], [3.43, 1.65, 0.34], [8.82, 2.24, 6.68], [0.83, 9.95, 8.05], [0.87, 5.73, 3.63], [6.94, 4.51, 4.22]], "O": [[3.24, 7.84, 3.96], [7.72, 8.09, 8.62], [3.83, 6.49, 0.83], [5.03, 9.78, 4.38], [1.66, 2.94, 3.94], [0.6, 8.94, 4.1], [6.28, 2.67, 5.87], [2.75, 4.1, 9.72], [5.25, 3.68, 7.95], [4.47, 9.25, 7.72], [5.77, 9.17, 10.05], [9.29, 10.23, 2.72], [0.65, 0.24, 0.04], [6.64, 5.65, 7.06], [3.52, 1.19, 6.04], [5.67, 3.91, 10.56], [8.99, 2.12, 0.47], [1.21, 3.1, 1.2], [4.67, 5.47, 3.96], [9.7, 10.07, 5.71], [2.62, 1.76, 8.47], [3.27, 4.25, 5.91], [10.75, 1.96, 8.69], [10.73, 4.75, 9.53], [1.82, 0.36, 3.08], [3.51, 4.06, 2.02], [9.38, 4.66, 1.53], [9.52, 4.47, 4.3], [0.9, 6.14, 0.99], [5.57, 1.04, 9.28], [7.85, 3.4, 9.02], [6.19, 0.29, 6.61], [7.99, 5.76, 10.16], [10.1, 8.13, 10.34], [7.22, 1.02, 3.99], [9.48, 7.2, 1.89], [0.65, 4.06, 6.7], [4.35, 0.47, 2.5], [6.88, 2.72, 1.91], [3.08, 9.93, 9.82], [9.07, 5.21, 7.0], [2.14, 7.45, 9.51], [10.11, 7.48, 7.0], [4.28, 6.52, 6.23], [6.59, 8.42, 6.29], [2.62, 9.47, 6.05], [4.78, 6.5, 9.1], [1.7, 8.75, 1.48], [4.32, 9.09, 1.26], [4.57, 2.64, 3.78], [0.63, 1.09, 5.84], [7.15, 7.78, 2.77], [6.89, 10.66, 1.13], [8.78, 7.04, 4.87], [6.85, 5.39, 1.64], [8.13, 0.17, 8.33]], "Zr": [[0.5, 7.54, 2.58], [6.27, 5.22, 9.02], [3.0, 2.05, 2.42], [2.03, 2.59, 5.9], [2.53, 5.07, 0.64], [4.94, 0.03, 0.43], [9.78, 3.68, 8.07], [1.3, 1.94, 10.26], [2.87, 10.61, 7.78], [5.25, 1.02, 4.82], [9.94, 0.51, 7.39], [5.52, 4.24, 2.58], [10.78, 0.26, 3.99], [3.16, 9.53, 2.83], [2.77, 5.94, 4.53], [4.42, 8.46, 5.81], [8.13, 5.97, 3.14], [6.49, 9.63, 8.14], [10.57, 5.77, 5.66], [3.97, 7.96, 10.29], [8.18, 2.85, 4.76], [0.02, 3.75, 2.84], [8.28, 1.12, 2.02], [5.42, 4.65, 5.73], [1.0, 9.22, 10.08], [8.11, 7.09, 6.93], [9.98, 6.12, 10.75], [7.81, 3.74, 0.39], [4.29, 2.67, 9.55], [0.7, 8.72, 6.22], [6.95, 1.93, 7.68]]}}, "density": {"method": "The volume that VASP's r²SCAN+rVV10 gave after the learned potential's quench.", "known_error": "It was 4% from the measured density (root mean square) in 45 oxide glasses and dense films.", "g_per_cm3": 5.57}, "thermal_conductivity": {"method": "Calculated by the harmonic theory of Allen and Feldman, in r²SCAN+rVV10 without spin, by our plane-wave PAW DFT code. That relaxed the cell's atoms again at its volume, to 0.003 eV/Å, and found its force constants by perturbation theory, at 500 eV and Γ. They were interpolated to 4×4×4 wavevectors, with the long-ranged forces of the Born charges. A mode's diffusivity sums its couplings to the others by the heat flux, and we gave that sum's delta function a Gaussian's standard deviation of 1.1 meV, which is four spacings of the lower half of the modes. The modes have Bose–Einstein statistics, and the structure is frozen at every temperature. Anharmonicity, the long free paths of sound waves, any electrons' heat and a film's interfaces are left out.", "known_error": "It usually reads low, and it failed its check on films. For about 55 bulk oxide glasses at room temperature, it gave a median 0.8 of the measured value, and 0.65 to 1.1 for eight in ten. About a quarter of those were measured as diffusivities, which we multiplied by our own heat capacities. For 19 oxide and nitride films the median was 0.8 too, but that range was 0.5 to 1.6, and it predicted the changes between one laboratory's films no better than assuming none. In–Zn and In–Ga–Zn oxides read 0.45 to 0.75, and no oxide of Hf or Zr could be checked. Other temperatures are nearly unchecked, and the cold values can be much lower still, as Si₃N₄'s was at 100 K.", "at_300_k_w_per_m_k": 0.95, "along_x_y_and_z_at_300_k_w_per_m_k": [0.971, 1.0, 0.873], "by_temperature_w_per_m_k": {"100 K": 0.459, "150 K": 0.653, "200 K": 0.789, "250 K": 0.884, "300 K": 0.95, "400 K": 1.03, "500 K": 1.07, "600 K": 1.1}}, "dielectric_response": {"method": "Perturbation theory in r²SCAN+rVV10 by our DFT code, on a shifted 2×2×2 mesh, with the ions' part from the harmonic modes at Γ. One soft mode can dominate that part in a cell.", "known_error": "These weren't themselves checked against measurements. In 356 oxide cells both constants were a median 2% above those of a method in VASP, whose static constant erred by about 25% against measured oxides. That one was 1.6 to 1.8 times too high for five of nine films with much La or Zr, and only 0.4 to 0.6 of the four highest measured constants, those of Nb₂O₅, SrTa₂O₆, LaLuO₃ and a bismuth borate.", "electronic_dielectric_constant": 5.0, "static_dielectric_constant": 25.0, "mean_born_charges_e": {"La": 4.39, "N": -3.28, "O": -2.65, "Zr": 5.11}}, "run_times": ["r²SCAN+rVV10 relaxation, perturbation theory with a field and Allen–Feldman sums in our DFT code (97 atoms): 616 s on 16 vCPUs (AMD EPYC)."]}